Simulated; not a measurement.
{"formula": "Ti4CoAu", "space_group": "P4/mmm", "property": "magnetic moments under pressure", "method": {"name": "r²SCAN, from cells of slightly less and more volume with the shape and atoms relaxed, at 0 K", "program": "dft", "known_error": "In our tests of r²SCAN on three strongly magnetic metals, the net moment's fall with pressure was within 12% of the measured one in two of them, but three times too small in YFe₂, and in 29 crystals whose d ln m/d ln V was 1 or more, another meta-GGA found no magnetic order in half, and typically differed by a factor of two in the rest."}, "notes": ["The values leave out spin–orbit coupling.", "The remaining notes are on the crystal's structure and ground state.", "r²SCAN puts the magnetic metals Cr, Fe and Co too low in energy beside many of their compounds, so one that has been made can seem unstable, most of all where that element is among its competing phases.", "r²SCAN can give a metal moments that are too large, or that the real one lacks, and can choose the wrong order."], "caution": "The crystal's structure or ground state is in some doubt; see the notes after the results.", "structure": {"cell": {"a": 2.991, "c": 10.516}, "sites": [["Ti", "2g", 0, 0, 0.3179], ["Ti", "2h", 0.5, 0.5, 0.1424], ["Co", "1a", 0, 0, 0], ["Au", "1d", 0.5, 0.5, 0.5]], "relaxed_in": "r²SCAN", "starting_structure": "a calculated one from the Open Quantum Materials Database"}, "values": {"log_moment_slope_with_log_volume": 2.28, "hydrostatic_bulk_modulus_GPa": 144}, "ground_state": {"method": "r²SCAN", "program": "dft", "energy_above_hull_meV_per_atom": 73, "magnetic_order": "ferromagnetic", "kind_of_order_is_decided_in_this_method": false}, "notes_on_the_results": {"notes": ["With 2% less and more volume (steps of 0.02 in ln V), and the shape and atoms relaxed, in the same magnetic order, the pressure changes by +3.00 and −2.75 GPa, which is a bulk modulus of 144 GPa. Each 1% of volume changes a by 0.33% and c by 0.34%.", "The integral of the spin density's size, which is 0.33 μB per atom, changes by −4.53% when squeezed and by +4.59% when stretched, so d ln m/d ln V is 2.28. The net moment doesn't change.", "The remaining notes are on the crystal's structure and ground state.", "The magnetic order is undecided, since the lowest states are too close to rank with confidence."]}, "run_times": {"this_property": ["r²SCAN relaxation in a fixed cell, 5 runs (6 atoms, 972 k-points, spin-polarised): from 10 s (1 step) to 29 s (3 steps) on 16 vCPUs, summing to 87 s."]}}